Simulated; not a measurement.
{"what": "the O 1s and Si 2p XPS lines at a defect", "defect": "interstitial H", "place": "1.4 Å into the amorphous SiO₂ from interface 4, the lower (001) face of Si₀.₇₅Ge₀.₂₅ under SiO₂", "stack": "HfO₂/SiO₂ on Si₀.₇₅Ge₀.₂₅(001)", "series": ["XPS lines: interstitial H in a stack of HfO₂/SiO₂ on Si₀.₇₅Ge₀.₂₅(001), by its depth at interface 4, the lower (001) face of Si₀.₇₅Ge₀.₂₅ under SiO₂"], "model": "The clean cell has 289 atoms and is 10.9 × 10.9 Å in the plane. It repeats 16 Å of Si₀.₇₅Ge₀.₂₅, 6 Å of amorphous SiO₂, 10 Å of amorphous HfO₂ and 6 Å of amorphous SiO₂, with no vacuum. The cell is a periodic stack of 16 Å of Si₀.₇₅Ge₀.₂₅(001), at Si's r²SCAN lattice in the plane, and 10 Å of amorphous HfO₂, of about 9.5 g/cm³, with 6 Å of amorphous SiO₂ between them on each side. The alloy is ordered, and its outermost plane on each face is all Si. The channel's two faces have 24 Si–O and 4 Si–H bonds, and 2 Si–Si between their own atoms. The film has just enough oxygen to close every shell. The learned potentials NEP89 and PET-MAD melted the film and cooled it over about 160 ps, with restraints that kept the faces' chosen bonds, the layers and a small dipole, and kept it from crystallising. It was chosen from several such quenches for a clean gap and a weak field in the channel, in r²SCAN, as HfO₂/SiO₂ on Si(001), whose elements were then changed. r²SCAN made and undid 12 defects in it, to let it settle, and relaxed its atoms and its period. A real interface has many local structures, and this is only one model.", "method": "XPS binding energies by ΔSCF in VASP 6.6.1, with plane waves to 420 eV and PAW potentials, in the screened hybrid HSE06, the meta-GGA r²SCAN and the GGA PBEsol, each self-consistent. A binding energy is the total energy with one core electron taken from one atom, less the ground state's, with the atoms held. The valence electrons relax about the hole. The hole is spherical and has no spin, and the other core electrons are frozen, so there are no multiplets, spin–orbit splittings, satellites or widths. The structures were relaxed beforehand in our DFT code's HSE06. The runs have the one k-point (¼, ¼, ¼). The electron leaves the cell, and the hole's periodic images are removed by this study's own solution of Komsa and Pasquarello's model, with the layers' calculated optical permittivities. That leaves a lone hole at its nearest interface, with the thick layer on each side going on for ever, and with any layer of under 8.5 Å between them as it is. No layer has free carriers. The defect has the lowest form that a search found near its site, from starts that were built by rule or proposed by learned potentials. It's named as it was built, and its bonds show what it became. Only a few of the added and near atoms have a hole. Most near ones were picked for a bond to an added atom or for the largest change of their potential in our DFT code, so they aren't typical. Each charge has the spin that a search for lower electronic states found in our DFT code, and keeps it with the hole. Of the charges that stayed at the defect, those given are up to three that HSE06 has lowest as the Fermi level crosses the gap of Si₀.₇₅Ge₀.₂₅, with the one at its top, and the neutral one of a bare O vacancy. None under −4 was tried, and those over +4 only for some impurities and added protons. The defect's own images are removed by that model too, with static permittivities, and its cell is lined up with the clean stack at the far atoms. The PAW files are Ge_d_GW, H, Hf_sv_GW, O and Si_GW. VASP's warning from BRMIX comes once, as a charged cell's run starts from neutral atoms' densities, and is harmless there. Where mixing didn't settle, a run went on by direct minimisation, and any error from FEXCP is that first try's.", "known_errors": "Against measurements, this study's HSE06 values (r²SCAN's at metals) were off on average by 0.32 eV (28.4%) in 55 shifts of atoms at interfaces or defects (with the right sign in 50 of the 51 of 0.3 eV or more), 0.33 eV (12.1%) in 16 shifts between layers (with the right sign in 16 of the 16 of 0.3 eV or more) and 0.42 eV (42% of a typical shift of 1 eV) in 38 lines counted from another element's or from a metal's Fermi level. Our marks are 25% with nine right signs in ten for each of the first two groups, and 0.5 eV for the third. By those, the first misses. Without GeO₂'s values, whose miss led us to change Ge's PAW file, the first group was 0.29 eV (26.6%) off, and the first misses. 49 more measured values have no calculated one. A measured peak's assignment to a bonding is itself often inferred, and some were measured on another shell, as Ga's and Ge's 3d. Of the shifts in the first two groups, O's 12 were 0.50 eV (32.1%) off; Si's 36 were 0.20 eV (10.8%) off. As a test of the frozen core, HSE06's shifts between gas molecules were set against all-electron ΔSCF in PySCF: O 1s was, on average over 15 shifts, 0.02 eV (1%) off; Si 2p was, on average over 5 shifts, 0.26 eV (12%) too large. In r²SCAN, a cell of twice the area moved six shifts in three clean stacks by up to 0.04 eV (4% of a shift of 1 eV), and a 4 × 4 mesh of k-points by up to 0.01. A shift between two layers includes this model's interface dipole. Its error can only be judged from the band offsets, which have the functional's own error too. In our DFT code's HSE06 its barrier for holes from amorphous HfO₂ into amorphous SiO₂, as a mean over its interfaces, is 0.54 eV (53%) under the median of 2 laboratories' measurements. Over this study's defects the size checks average 0.02, 0.03 and 0.07 eV at charges 0, ±1 and ±2 (about 9, 3 and 6% of the initial-state changes), though far-reaching forms have none. At ±3 and ±4, where few have one, the correction for the defect's images averages 0.4 eV (25%). No higher charge has one, so those are the least sure. ", "notes": ["A hole and its periodic images can pull an empty level under the filled ones, and the lowest state then has electrons in that level, which sudden photoemission need not put there. Where that happened or was likely, or the run didn't settle, the value is instead that of the state which direct minimisation reaches from the ground state's orbitals, with no empty bands, of which VASP warns. That is so in r²SCAN and PBEsol for O212 in the clean stack, O247 in the clean stack, O142 in the clean stack and O155 in charge +1."], "conventions": "A shift is positive where the binding energy is higher, and counts from a layer's mean line in the clean stack: O 1s from that of the amorphous SiO₂ between interfaces 1 and 2 and Si 2p from that of the Si₀.₇₅Ge₀.₂₅. A mean line is that of the layer's regular inner atoms, with their mean initial state and the mean screening of up to three of them. A shift's initial-state part is that of the core's Kohn–Sham level in the ground state, and its final-state part is the rest, which comes from how the hole is screened. Each binding energy is calculated as a difference from the same line in a gas, and put on an absolute scale by the measured O 1s at 539.9 eV in H₂O (as given in Huang, J. Chem. Theory Comput., 20, 7990, 2024) and Si 2p at 107.3 eV in SiH₄ (as given in Ozaki, arXiv:1607.05544, 2016). A shift uses no measured value. The valence edge of Si₀.₇₅Ge₀.₂₅ is its bulk's, at the layer's middle in the clean stack, in each functional's own bands, and a crystal's includes spin–orbit coupling. Its distance from this cell's last filled level is our DFT code's, with r²SCAN's for PBEsol. A measurement from the Fermi level is higher by that level's height over the edge. An IAO charge is an atom's charge in our DFT code's intrinsic atomic orbitals, in HSE06, without the hole. Atoms keep their numbers in the clean stack. A depth counts from the plane that divides two layers, which an interface's own atoms can lie on either side of. Interface 1 is the upper (001) face of Si₀.₇₅Ge₀.₂₅ under SiO₂. Interface 2 is the first interface of SiO₂ with HfO₂. Interface 3 is the second interface of SiO₂ with HfO₂. Interface 4 is the lower (001) face of Si₀.₇₅Ge₀.₂₅ under SiO₂. Added atoms follow the last. A change is an atom's binding energy with the defect, less its own in the clean stack. Places in Å count from the defect's centre, with z across the layers. A size check is what a cell of twice the area, relaxed again, would add to a line's initial-state part, going by the potential at that atom in our DFT code's HSE06. The values don't include it.", "mean_lines_of_the_clean_stack": [{"line": "Si 2p", "layer": "Si₀.₇₅Ge₀.₂₅", "inner_atoms": 48, "of_which_a_hole_counts_in_the_mean": 1, "shift_eV": "the zero", "Si 2p binding energy from the valence edge of Si₀.₇₅Ge₀.₂₅, eV": {"HSE06": 99.41, "r²SCAN": 99.54, "PBEsol": 99.83}, "standard_deviation_of_their_initial_state_shifts_in_PBEsol_eV": 0.08, "slope_of_the_layer's_initial_state_shifts_along_z_in_PBEsol_eV_per_nm": 0.04, "part of the line that is screening by the other layers, in the continuum model, eV": 0.02}, {"line": "Si 2p", "layer": "amorphous SiO₂ between interfaces 1 and 2", "inner_atoms": 9, "of_which_a_hole_counts_in_the_mean": 3, "shift_eV": {"HSE06": 3.74, "r²SCAN": 3.82, "PBEsol": 3.44}, "Si 2p binding energy from the valence edge of Si₀.₇₅Ge₀.₂₅, eV": {"HSE06": 103.14, "r²SCAN": 103.36, "PBEsol": 103.27}, "standard_deviation_of_their_initial_state_shifts_in_PBEsol_eV": 0.21, "slope_of_the_layer's_initial_state_shifts_along_z_in_PBEsol_eV_per_nm": -0.34, "part of the line that is screening by the other layers, in the continuum model, eV": -0.55}, {"line": "O 1s", "layer": "amorphous SiO₂ between interfaces 1 and 2", "inner_atoms": 14, "of_which_a_hole_counts_in_the_mean": 3, "shift_eV": "the zero", "O 1s binding energy from the valence edge of Si₀.₇₅Ge₀.₂₅, eV": {"HSE06": 532.23, "r²SCAN": 532.53, "PBEsol": 532.67}, "standard_deviation_of_their_initial_state_shifts_in_PBEsol_eV": 0.16, "slope_of_the_layer's_initial_state_shifts_along_z_in_PBEsol_eV_per_nm": -0.34, "part of the line that is screening by the other layers, in the continuum model, eV": -0.55}, {"line": "O 1s", "layer": "amorphous HfO₂", "inner_atoms": 27, "of_which_a_hole_counts_in_the_mean": 3, "shift_eV": {"HSE06": -1.34, "r²SCAN": -1.39, "PBEsol": -1.31}, "O 1s binding energy from the valence edge of Si₀.₇₅Ge₀.₂₅, eV": {"HSE06": 530.89, "r²SCAN": 531.14, "PBEsol": 531.36}, "standard_deviation_of_their_initial_state_shifts_in_PBEsol_eV": 0.23, "slope_of_the_layer's_initial_state_shifts_along_z_in_PBEsol_eV_per_nm": 0.02, "part of the line that is screening by the other layers, in the continuum model, eV": 0.01}, {"line": "Si 2p", "layer": "amorphous SiO₂ between interfaces 3 and 4", "inner_atoms": 8, "of_which_a_hole_counts_in_the_mean": 3, "shift_eV": {"HSE06": 3.93, "r²SCAN": 4.02, "PBEsol": 3.61}, "Si 2p binding energy from the valence edge of Si₀.₇₅Ge₀.₂₅, eV": {"HSE06": 103.34, "r²SCAN": 103.55, "PBEsol": 103.44}, "standard_deviation_of_their_initial_state_shifts_in_PBEsol_eV": 0.53, "slope_of_the_layer's_initial_state_shifts_along_z_in_PBEsol_eV_per_nm": -0.11, "part of the line that is screening by the other layers, in the continuum model, eV": -0.56}, {"line": "O 1s", "layer": "amorphous SiO₂ between interfaces 3 and 4", "inner_atoms": 16, "of_which_a_hole_counts_in_the_mean": 3, "shift_eV": {"HSE06": 0.05, "r²SCAN": 0.04, "PBEsol": 0.03}, "O 1s binding energy from the valence edge of Si₀.₇₅Ge₀.₂₅, eV": {"HSE06": 532.28, "r²SCAN": 532.57, "PBEsol": 532.7}, "standard_deviation_of_their_initial_state_shifts_in_PBEsol_eV": 0.33, "slope_of_the_layer's_initial_state_shifts_along_z_in_PBEsol_eV_per_nm": -0.11, "part of the line that is screening by the other layers, in the continuum model, eV": -0.55}], "the_same_atoms_in_the_clean_stack": [{"atom": "O155", "place": "2.6 Å into the amorphous SiO₂ from interface 3", "bonds_angstrom": {"Si203": 1.639, "Hf266": 1.991}, "bond_angles_degrees": [132], "iao_charge": -0.86, "O 1s shift, eV": {"HSE06": -1.35, "r²SCAN": -1.36, "PBEsol": -1.31}, "parts_of_PBEsol's_shift_eV": {"initial_state": -0.62, "final_state": -0.69}}, {"atom": "Si4", "place": "0.4 Å into the Si₀.₇₅Ge₀.₂₅ from interface 4", "bonds_angstrom": {"H114": 1.486, "O110": 1.632, "Ge10": 2.356, "Ge15": 2.364}, "iao_charge": 0.73, "Si 2p shift, eV": {"HSE06": 1.06, "r²SCAN": 1.12, "PBEsol": 0.95}, "parts_of_PBEsol's_shift_eV": {"initial_state": 0.4, "final_state": 0.55}}, {"atom": "Si203", "place": "2.4 Å into the amorphous SiO₂ from interface 4", "bonds_angstrom": {"O157": 1.613, "O180": 1.62, "O113": 1.628, "O155": 1.639}, "iao_charge": 1.78, "Si 2p shift, eV": {"HSE06": 2.79, "r²SCAN": 2.9, "PBEsol": 2.55}, "parts_of_PBEsol's_shift_eV": {"initial_state": 0.72, "final_state": 1.83}}], "with_the_defect": [{"charge": "+1", "net_spin_moment_mu_B": 0, "Fermi levels at which our DFT code's HSE06 has it lowest of the charges that stayed at the defect, in eV over the valence edge of Si₀.₇₅Ge₀.₂₅ where that layer comes nearest, in a gap of 0.91 eV": [0.0, 0.89], "place": "2.0 Å into the amorphous SiO₂ from interface 4", "new_bonds_angstrom": {"O155–H290": 0.98}, "atoms_with_a_hole": [{"atom": "O155", "which": "bonded to the added H", "place": "2.8 Å into the amorphous SiO₂ from interface 3", "bonds_angstrom": {"H290": 0.978, "Si203": 1.725, "Hf266": 2.352}, "bond_angles_degrees": [107, 126, 127], "iao_charge": -0.82, "O 1s shift, eV": {"HSE06": 1.52, "r²SCAN": 1.47, "PBEsol": 1.3}, "parts_of_PBEsol's_shift_eV": {"initial_state": 1.39, "final_state": -0.09}, "change_eV": {"HSE06": 2.86, "r²SCAN": 2.83, "PBEsol": 2.61}, "parts_of_PBEsol's_change_eV": {"initial_state": 2.01, "final_state": 0.6}, "size_check_eV": 0.02}, {"atom": "Si4", "which": "3.0 Å from the defect's centre", "place": "0.4 Å into the Si₀.₇₅Ge₀.₂₅ from interface 4", "bonds_angstrom": {"H114": 1.49, "O110": 1.668, "Ge10": 2.359, "Ge15": 2.366}, "iao_charge": 0.68, "Si 2p shift, eV": {"HSE06": 1.42, "r²SCAN": 1.45, "PBEsol": 1.24}, "parts_of_PBEsol's_shift_eV": {"initial_state": 0.73, "final_state": 0.51}, "change_eV": {"HSE06": 0.35, "r²SCAN": 0.33, "PBEsol": 0.28}, "parts_of_PBEsol's_change_eV": {"initial_state": 0.33, "final_state": -0.05}, "size_check_eV": 0.03}, {"atom": "Si203", "which": "2.2 Å from the defect's centre", "place": "2.4 Å into the amorphous SiO₂ from interface 4", "bonds_angstrom": {"O157": 1.584, "O180": 1.596, "O113": 1.608, "O155": 1.725}, "iao_charge": 1.8, "Si 2p shift, eV": {"HSE06": 3.71, "r²SCAN": 3.78, "PBEsol": 3.34}, "parts_of_PBEsol's_shift_eV": {"initial_state": 1.48, "final_state": 1.86}, "change_eV": {"HSE06": 0.92, "r²SCAN": 0.88, "PBEsol": 0.79}, "parts_of_PBEsol's_change_eV": {"initial_state": 0.76, "final_state": 0.03}, "size_check_eV": 0.04}], "near_atoms_angstrom": {"H290": [0.0, 0.0, 0.0], "O155": [-0.38, -0.39, -0.82], "O110": [0.18, -0.04, 1.86], "Si203": [-1.48, -1.62, -0.31], "O113": [-1.06, -2.13, 1.15], "H114": [1.95, 1.62, 1.24], "Si3": [-0.76, -1.26, 2.51], "Si4": [1.3, 1.05, 2.45], "Hf266": [0.32, 0.03, -3.02], "O180": [-2.93, -1.0, -0.11], "O157": [-1.37, -2.76, -1.4], "O145": [0.91, -1.97, -2.84], "O187": [-0.55, 1.89, -3.07], "O184": [-1.39, -0.71, -3.48], "Si154": [-3.98, 0.19, -0.46], "O171": [-3.51, 0.76, -1.89], "O192": [2.68, -0.35, -3.11]}, "PBEsol's initial-state changes of the near atoms' lines, with no hole, eV": {"O155 1s": 2.01, "O110 1s": 0.7, "Si203 2p": 0.76, "O113 1s": 0.55, "Si3 2p": 0.43, "Si4 2p": 0.33, "Hf266 4f": 0.64, "O180 1s": 0.5, "O157 1s": 0.48, "O145 1s": 0.39, "O187 1s": 0.36, "O184 1s": 0.43, "Si154 2p": 0.24, "O171 1s": 0.18, "O192 1s": 0.37}}, {"charge": "−1", "net_spin_moment_mu_B": 0, "Fermi levels at which our DFT code's HSE06 has it lowest of the charges that stayed at the defect, in eV over the valence edge of Si₀.₇₅Ge₀.₂₅ where that layer comes nearest, in a gap of 0.91 eV": [0.9, 0.91], "place": "1.3 Å into the amorphous SiO₂ from interface 4", "new_bonds_angstrom": {"Si4–H290": 1.5}, "broken_bonds_angstrom": {"Si4–Ge10": 2.97}, "atoms_with_a_hole": [{"atom": "O155", "which": "3.0 Å from the defect's centre", "place": "2.6 Å into the amorphous SiO₂ from interface 3", "bonds_angstrom": {"Si203": 1.645, "Hf266": 1.976}, "bond_angles_degrees": [133], "iao_charge": -0.85, "O 1s shift, eV": {"HSE06": -1.4, "r²SCAN": -1.41, "PBEsol": -1.33}, "parts_of_PBEsol's_shift_eV": {"initial_state": -0.55, "final_state": -0.78}, "change_eV": {"HSE06": -0.05, "r²SCAN": -0.05, "PBEsol": -0.02}, "parts_of_PBEsol's_change_eV": {"initial_state": 0.07, "final_state": -0.09}, "size_check_eV": -0.11}, {"atom": "Si4", "which": "bonded to the added H", "place": "0.3 Å into the amorphous SiO₂ from interface 4", "bonds_angstrom": {"H114": 1.479, "H290": 1.497, "O110": 1.646, "Ge15": 2.375}, "iao_charge": 0.76, "Si 2p shift, eV": {"HSE06": 0.72, "r²SCAN": 0.8, "PBEsol": 0.65}, "parts_of_PBEsol's_shift_eV": {"initial_state": -0.12, "final_state": 0.77}, "change_eV": {"HSE06": -0.34, "r²SCAN": -0.32, "PBEsol": -0.3}, "parts_of_PBEsol's_change_eV": {"initial_state": -0.52, "final_state": 0.22}, "size_check_eV": -0.04}, {"atom": "Si203", "which": "3.8 Å from the defect's centre", "place": "2.4 Å into the amorphous SiO₂ from interface 4", "bonds_angstrom": {"O180": 1.615, "O157": 1.618, "O113": 1.619, "O155": 1.645}, "iao_charge": 1.78, "Si 2p shift, eV": {"HSE06": 2.72, "r²SCAN": 2.84, "PBEsol": 2.53}, "parts_of_PBEsol's_shift_eV": {"initial_state": 0.74, "final_state": 1.79}, "change_eV": {"HSE06": -0.07, "r²SCAN": -0.06, "PBEsol": -0.02}, "parts_of_PBEsol's_change_eV": {"initial_state": 0.02, "final_state": -0.04}, "size_check_eV": -0.09}], "near_atoms_angstrom": {"H290": [0.0, 0.0, 0.0], "Si4": [-0.46, 0.98, 1.03], "H114": [-0.2, 2.3, 0.43], "O110": [-2.04, 0.57, 1.25], "O117": [2.11, -1.6, 0.41], "O223": [1.34, -1.66, -2.06], "O155": [-2.46, 0.12, -1.76], "Ge15": [0.77, 0.3, 2.95], "Si257": [2.65, -1.45, -1.1], "Si7": [2.46, -0.93, 1.87], "Si3": [-2.87, -0.76, 1.73], "O113": [-3.05, -1.6, 0.34], "O177": [3.39, -0.03, -1.33], "O112": [-0.43, -3.7, 0.05], "Si203": [-3.44, -1.03, -1.12], "Si198": [0.53, -1.55, -3.46], "O192": [0.65, 0.1, -3.81]}, "PBEsol's initial-state changes of the near atoms' lines, with no hole, eV": {"Si4 2p": -0.52, "O110 1s": -0.31, "O117 1s": -0.19, "O223 1s": -0.07, "O155 1s": 0.07, "Ge15 2p": -0.25, "Si257 2p": -0.11, "Si7 2p": -0.3, "Si3 2p": -0.19, "O113 1s": -0.08, "O177 1s": -0.07, "O112 1s": -0.13, "Si203 2p": 0.02, "Si198 2p": -0.04, "O192 1s": -0.06}}], "agreement_of_the_functionals_on_the_changes": {"margin": 0.1, "all methods": {"on_each_atom's_sign": {"agree": 4, "disagree": 0, "too_close_to_tell": 2}, "on_each_pair's_order": {"agree": 14, "disagree": 0, "too_close_to_tell": 1}}, "r²SCAN against HSE06": {"on_each_atom's_sign": {"agree": 4, "disagree": 0, "too_close_to_tell": 2}, "on_each_pair's_order": {"agree": 14, "disagree": 0, "too_close_to_tell": 1}, "mean_difference": -0.01, "mean_absolute_difference_as_percent_of_the_mean_size": 2.6, "mean_absolute_difference_in_changes_between_atoms_as_percent_of_their_mean_size": 2.3}, "PBEsol against HSE06": {"on_each_atom's_sign": {"agree": 4, "disagree": 0, "too_close_to_tell": 2}, "on_each_pair's_order": {"agree": 14, "disagree": 0, "too_close_to_tell": 1}, "mean_difference": -0.055, "mean_absolute_difference_as_percent_of_the_mean_size": 12.4, "mean_absolute_difference_in_changes_between_atoms_as_percent_of_their_mean_size": 10.9}}, "median minutes for one hole on 32 CPUs, with each functional starting from the last one's orbitals": {"PBEsol": 14.2, "r²SCAN": 11.5, "HSE06": 70.8}, "run_times": ["single points of the ground state in VASP, in PBEsol, then r²SCAN, then HSE06, 3 runs (289 to 290 atoms): 5,301 to 9,588 s each on 32 vCPUs (AMD EPYC).", "single points with a core hole in VASP, in PBEsol, then r²SCAN, then HSE06, 25 runs (289 to 290 atoms): 3,686 to 10,759 s each on 32 vCPUs (AMD EPYC, Intel Xeon).", "single points with a core hole and no empty bands in VASP, from PBEsol's ground state, in PBEsol, then r²SCAN, 4 runs (289 to 290 atoms): 1,570 to 3,064 s each on 32 vCPUs (AMD EPYC, Intel Xeon)."]}